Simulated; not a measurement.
{"formula": "SrPdIn", "space_group": "Pnma", "property": "Bader charges", "method": {"name": "r²SCAN, with Bader's analysis of the density", "program": "our DFT code", "known_error": "In our tests on over 100 crystals, our DFT code's and VASP's mean charges of an element differed by 0.01 e in the median, and by about 0.3 e at most, in perchlorates, where our DFT code's match a calculation with all the electrons."}, "notes": ["A Bader charge is not an oxidation state: in a salt it's usually smaller, and in an alloy it also counts how the atoms share the space.", "Our own script averages the atoms' charges, and gives any maximum of the density on a bond between two like atoms of a non-metal or metalloid to those atoms.", "Electrons between the atoms, as in an electride, count as an atom's unless the density has a maximum there."], "structure": {"cell": {"a": 7.654, "b": 4.538, "c": 8.606}, "sites": [["Sr", "4c", 0.0335, 0.25, 0.1789], ["Pd", "4c", 0.2784, 0.25, 0.877], ["In", "4c", 0.1439, 0.25, 0.5627]], "relaxed_in": "r²SCAN", "starting_structure": "a calculated one from the Materials Project"}, "values": {"mean_charges_e": {"Sr": 1.33, "Pd": -1.21, "In": -0.11}, "mean_basin_volumes_Å3": {"Sr": 19.7, "Pd": 28.7, "In": 26.4}}, "ground_state": {"method": "r²SCAN", "program": "our DFT code", "energy_above_hull_meV_per_atom": 0, "magnetic_order": "none"}, "run_times": {"this_property": ["Our DFT code, r²SCAN single point with Bader charges (12 atoms, 320 k-points): 9 s on 16 vCPUs (AMD EPYC)."]}}